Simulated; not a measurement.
{"formula": "CoIrZn6", "space_group": "Pmm2", "property": "core-level shift in X-ray photoemission", "of": {"line": "Ir 4f", "reference": "iridium, in space group 225"}, "method": {"name": "r²SCAN without spin–orbit coupling, with a core electron lifted to the Fermi level on one atom in a supercell of 32 atoms, and the valence electrons relaxed (ΔSCF). Our own script subtracts the reference crystal's result", "program": "VASP 6.6.1", "known_error": "Our only tests on magnets were ten lines of Fe, Co, Ni, NiO, Co₃Sn₂S₂, CuBi₂O₄ and VN (to which r²SCAN gives moments), of which divalent Cu's lay 1.5 eV below the measured one, and the others from 0.7 below to 0.4 above, while in ionic oxides without moments most lines were about 1 eV too high."}, "notes": ["A positive shift is a higher binding energy than the reference's. The initial-state part is from the level's depth in the ground state, and the screening part is positive where the hole is screened less well than in the reference. Satellites, vibrations and surfaces are left out.", "The level's depth is from the crystal's own cell, and the screening part from two runs of the supercell with the same settings, with the hole and without. There the hole's atom is a species of its own, and the others may have softer PAW files.", "The reference was calculated at its measured structure.", "The remaining notes are on the crystal's structure and ground state.", "r²SCAN puts the magnetic metals Cr, Fe and Co too low in energy beside many of their compounds, so one that has been made can seem unstable, most of all where that element is among its competing phases.", "r²SCAN can give a metal moments that are too large, or that the real one lacks, and can choose the wrong order."], "values": {"binding_energy_from_the_fermi_level_eV": 59.72, "binding_energy_shift_eV": -1.08, "initial_state_part_eV": -1.26, "screening_part_eV": 0.18, "counted_from": "the Fermi level", "reference_counted_from": "the Fermi level"}, "structure": {"cell": {"a": 4.252, "b": 5.218, "c": 4.765}, "sites": [["Co", "1a", 0, 0, 0], ["Ir", "1d", 0.5, 0.5, 0.3219], ["Zn", "1b", 0, 0.5, 0.0049], ["Zn", "1c", 0.5, 0, 0.2922], ["Zn", "2g", 0, 0.2421, 0.4995], ["Zn", "2h", 0.5, 0.2504, 0.8173]], "relaxed_in": "r²SCAN", "starting_structure": "a calculated one from the Open Quantum Materials Database"}, "ground_state": {"method": "r²SCAN", "program": "our DFT code", "energy_above_hull_meV_per_atom": 66, "magnetic_order": "antiferromagnetic"}, "notes_on_the_results": {"notes": ["The spins were started in the crystal's antiferromagnetic order. The reference, iridium, is calculated with no moments allowed, so any shift includes what the moments themselves do."]}, "run_times": {"this_property": ["VASP, r²SCAN ground state with its core levels, 2 runs: 13 s (1 atom, 24×24×24 k-mesh) and 24 min (16 atoms, 448 k-points, spin-polarised) on 16 vCPUs (AMD EPYC).", "VASP, r²SCAN ΔSCF core-level binding energy from a ground state and a core-hole run, 2 runs (4×4×4 k-mesh): 4.0 min (27 atoms) and 29 min (32 atoms, spin-polarised) on 16 vCPUs.", "Together these used 15 vCPU-hours.", "Its runs, timed or not, include those on its reference."]}}